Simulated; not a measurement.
{"formula": "YAgS2", "space_group": "P3m1", "property": "Pockels effect", "method": {"name": "r²SCAN perturbation theory for χ⁽²⁾, the Raman tensors, the Born charges and the vibrations at Γ, in a clamped cell at 0 K and at low optical frequency", "program": "The DFT code, with our own scripts for combining those by Veithen, Gonze and Ghosez's formula", "known_error": "In our tests on ten bulk crystals with gaps over 1.5 eV in r²SCAN, a main entry was typically 16% from the measured one and 0.6 to 1.3 times it, but three or four times off against films of AlN and GaN, and other entries were rougher."}, "notes": ["r is in Voigt's notation, with x along a and z along c. Symmetry gives the entries that aren't listed, and all change sign in the inverted crystal.", "Each largest value is over all polarisations of the light and directions of the field. The field's sense, which isn't given, is the one that makes r positive, and its parts' signs follow that.", "A field E changes the refractive index n by −n³rE/2.", "The remaining notes are on the crystal's structure and ground state.", "r²SCAN puts Cu's and Ag's filled d levels too high, so such a compound's gap is typically 0.6 to 1.1 eV too narrow, and can close."], "caution": "The crystal's structure or ground state is in some doubt; see the notes after the results.", "structure": {"cell": {"a": 4.033, "c": 6.634}, "sites": [["Ag", "1a", 0, 0, 0], ["Y", "1b", "1/3", "2/3", 0.4217], ["S", "1a", 0, 0, 0.6283], ["S", "1c", "2/3", "1/3", 0.1869]], "relaxed_in": "r²SCAN", "starting_structure": "a calculated one from the Open Quantum Materials Database"}, "values": {"largest_r_pm_per_V": 5.24, "largest_n3r_pm_per_V": 80.9, "largest_n3r_over_the_permittivity_along_the_field_pm_per_V": 5.37, "of_the_largest_r": {"light_polarised": "at θ = 64° from z and φ = 30° from x", "field": "at θ = 83° from z and φ = 30° from x", "electrons_part_pm_per_V": 0.85, "ions_part_pm_per_V": 4.39, "clamped_permittivity_along_the_field": 15.5, "vibrations_that_give_most": [{"frequency_cm-1": 192, "part_pm_per_V": 2.37, "kinetic_energy": "72% on S and 27% on Y"}, {"frequency_cm-1": 53, "part_pm_per_V": 1.45, "kinetic_energy": "57% on Ag, 30% on Y and 13% on S"}, {"frequency_cm-1": 225, "part_pm_per_V": 0.52, "kinetic_energy": "90% on S"}]}, "of_the_largest_n3r_over_the_permittivity": {"light_polarised": "at θ = 66° from z and φ = 30° from x", "field": "at θ = 59° from z and φ = 30° from x", "refractive_index": 2.49, "r_pm_per_V": 4.8, "electrons_part_pm_per_V": 0.83, "ions_part_pm_per_V": 3.96, "clamped_permittivity_along_the_field": 13.8, "vibrations_that_give_most": [{"frequency_cm-1": 192, "part_pm_per_V": 2.04, "kinetic_energy": "72% on S and 27% on Y"}, {"frequency_cm-1": 53, "part_pm_per_V": 1.23, "kinetic_energy": "57% on Ag, 30% on Y and 13% on S"}]}, "r_pm_per_V": {"r22": 3.93, "r51": -2.57, "r13": -0.92, "r33": 0.45}, "electrons_parts_pm_per_V": {"r22": 0.87, "r51": -0.15, "r13": -0.15, "r33": -0.56}, "ions_parts_pm_per_V": {"r22": 3.06, "r51": -2.41, "r13": -0.77, "r33": 1.01}, "refractive_indices_for_light_polarised": {"across c": 2.49, "along c": 2.494}}, "ground_state": {"method": "r²SCAN", "program": "dft", "energy_above_hull_meV_per_atom": 8, "magnetic_order": "none"}, "notes_on_the_results": {"notes": ["The electrons' response keeps r²SCAN's own gap, which is about 2.5 eV on its k-mesh, though a mesh can miss the band edges. The cell is clamped, as above its acoustic resonances, so the part that a piezoelectric strain adds is left out.", "The product n³r is largest for about the same light and field as r.", "The remaining notes are on the crystal's structure and ground state.", "The crystal lies 8 meV per atom above another structure of this formula, one built by analogy with a form of YCuS₂, in space group Pnma."]}, "run_times": {"this_property": ["r²SCAN DFPT Raman tensors and χ⁽²⁾ with their ground state (4 atoms, 144 k-points, 600-point k-mesh for the density and further k-points of its own for the field's response): 44 s on 16 vCPUs (AMD EPYC).", "r²SCAN DFPT Γ-point phonons, permittivity and Born charges with their ground state (4 atoms, 196 k-points, further k-points of its own for the field's response): 35 s on 4 vCPUs (AMD EPYC).", "Together these used 14 vCPU-minutes."]}}